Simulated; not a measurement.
{"formula": "CsTl2NpBr6", "space_group": "P2_1/c", "property": "relaxed structure and formation energy", "method": {"name": "r²SCAN+U (U = 1 eV on Np)", "program": "dft", "known_error": "On 18 oxides and halides of Np and Pu in our tests, each left out of the fit of its elements' energies, it missed measured formation enthalpies by 0.04 eV per atom on average, but, partly against estimated enthalpies, it put some halides 0.05 to 0.27 too low."}, "notes": ["A learned potential took the relaxation's first steps, and DFT finished it. No distortion of lower symmetry was looked for, except any that an order of spins or orbitals brings, so the crystal may be unstable against one.", "The values with spin–orbit coupling rest on a further run, with no atom moved and the spins started along c. All the others leave it out.", "The hull is built from a list of measured and predicted phases of these elements, in the same method. Most of those were relaxed by a learned potential and then loosely by DFT, which in a few left the potential's cell as it was.", "The energies of the metals with a U, and of O₂, F₂ and Cl₂, each have a shift that is fitted to measured formation enthalpies.", "In our tests on halides, partly against estimated enthalpies, the method favoured trivalent Np too much, by up to 0.25 eV per atom, which bears on the energy above the hull.", "A label such as Br1 counts that element's sites, in the structure's order.", "The formation energy is relative to bcc Cs, hcp Tl, Np's fitted energy and solid Br₂.", "Our list of phases has no other structure of this formula, so none was compared.", "The moments on neptunium are the spins alone, without the orbital moment, which opposes the spin and is usually as large or larger. The real moments on neptunium, and their order, may be quite different, or they may vanish.", "Neptunium has no stable isotope, so this crystal is radioactive.", "The formation energy isn't corrected for spin–orbit coupling.", "In our tests on NpO₂ and PuO₂, the gap in r²SCAN+U was 0.9 to 1.4 eV too narrow (against the measured gaps in McCleskey et al., J. Appl. Phys. 113, 013515, 2013).", "With spin–orbit coupling a gap in r²SCAN+U is usually too narrow, so it needn't be nearer the real one than the gap without.", "r²SCAN+U can choose the wrong magnetic order, or give one to a crystal that really has none."], "caution": "Some of these results are doubtful; see the notes after them.", "values": {"formation_energy_eV_per_atom": -1.595, "energy_above_hull_meV_per_atom": 31, "band_gap_eV": 2.82, "gap_is_direct": true, "least_direct_gap_eV": 2.82, "density_g_per_cm3": 5.1, "volume_Å3_per_atom": 40.94, "magnetic_order": "ferromagnetic", "kind_of_order_is_decided_in_this_method": false, "net_moment_μB_per_formula_unit": 4.0, "band_gap_with_spin_orbit_eV": 2.48, "dimensions_of_bonding": 3, "is_polar": false, "nearest_neighbours_Å": {"Np–Br": 2.9, "Tl–Br": 3.26, "Cs–Br": 3.5}, "neighbours": {"Cs": "6 Br (2 at 3.50, 2 at 3.64 and 2 at 3.75 Å)", "Tl": "6 Br at 3.26 to 3.51 Å", "Np": "6 Br (2 at 2.90, 2 at 2.91 and 2 at 2.92 Å) [NpBr₆ octahedron, angles 86 to 94°]", "Br1": "1 Np at 2.90 Å, 2 Tl at 3.26 and 3.31 Å and 1 Cs at 3.50 Å", "Br2": "1 Np at 2.92 Å, 2 Tl at 3.40 and 3.51 Å and 1 Cs at 3.75 Å", "Br3": "1 Np at 2.91 Å, 2 Tl at 3.27 and 3.39 Å and 1 Cs at 3.64 Å"}, "lowest_mixture_of_other_formulas": [{"formula": "Tl2NpBr5", "space_group": "Pnma", "share_of_atoms": 0.533, "formation_energy_eV_per_atom": -1.516, "structure_is_by_analogy": true}, {"formula": "Cs3NpBr6", "space_group": "P2_1/c", "share_of_atoms": 0.333, "formation_energy_eV_per_atom": -2.063, "structure_is_by_analogy": true}, {"formula": "TlBr", "space_group": "Cmcm", "share_of_atoms": 0.133, "formation_energy_eV_per_atom": -0.975, "structure_is_from": "the Materials Project"}], "energy_above_that_mixture_meV_per_atom": 31}, "structure": {"cell": {"a": 7.888, "b": 9.148, "c": 13.352, "beta": 121.8}, "sites": [["Cs", "2a", 0, 0, 0], ["Tl", "4e", 0.2014, 0.0608, 0.7234], ["Np", "2d", 0.5, 0, 0.5], ["Br", "4e", 0.1528, 0.1522, 0.4695], ["Br", "4e", 0.2327, 0.748, 0.8841], ["Br", "4e", 0.4368, 0.112, 0.2786]], "relaxed_in": "r²SCAN+U (U = 1 eV on Np)", "before_relaxation": {"source": "a calculated one from the Alexandria database", "space_group": "P2_1/c", "cell": {"a": 8.019, "b": 9.123, "c": 13.789, "beta": 122.71}, "sites": [["Cs", "2a", 0, 0, 0], ["Tl", "4e", 0.2038, 0.0536, 0.7179], ["Np", "2d", 0.5, 0, 0.5], ["Br", "4e", 0.1616, 0.1541, 0.4725], ["Br", "4e", 0.2311, 0.7463, 0.8873], ["Br", "4e", 0.4287, 0.11, 0.283]]}}, "notes_on_the_results": {"notes": ["Through its 6 Br, Tl shares edges with 1 Tl and 2 Np, and corners with 4 Tl (Tl–Br–Tl 115 to 143°) and 2 Np. Through its 6 Br, Np shares edges with 4 Tl, and corners with 4 Tl. That count leaves out Cs.", "The magnetic order is undecided, since the lowest states are too close to rank with confidence. The spins lie 7.9 Å or more apart and hardly couple, so they would be paramagnetic at all but the lowest temperatures.", "Occupations of the f shells' natural orbitals, out of 1 for each spin, with U = 1 eV on Np: Np, majority 1.00 × 4, 0.04 × 2, 0.01 and minority 0.04 × 2, 0.03, 0.01 × 3, 0.00. These 5f orbitals are found without spin–orbit coupling, which would mix them, so the real states are combinations of them.", "The electrons with a U may settle in several states, and this is the lowest that a search found in this cell.", "The band gap is direct, at Γ. Both edges of the gap belong to the majority spin. The conduction bands are as low at a point near k = (0.33, 0, −0.78), to within 0.01 eV. Here k is in the reciprocal axes of the conventional cell."]}, "run_times": {"relaxation_and_ground_state": ["The learned potential PET-OMat, first guess at the structure, which DFT may not use (20 atoms): 9 s on 4 vCPUs (AMD EPYC).", "r²SCAN+U single point, 5 runs (20 atoms, spin-polarised): from 45 s (8 k-points, light settings) to 5.0 min (12 k-points) on 4 vCPUs (Intel Xeon), summing to 10 min.", "r²SCAN+U single point, 8 runs (spin-polarised, light settings): from 22 s (40 atoms, 9 k-points) to 93 s (40 atoms, 8 k-points) on 16 vCPUs (Intel Xeon), summing to 5.9 min.", "r²SCAN+U search for the lowest filling of the orbitals, 2 runs (20 atoms, 4 k-points, spin-polarised, light settings): 71 s to 14 min each on 4 vCPUs (Intel Xeon).", "r²SCAN+U relaxation, 3 runs (20 atoms, spin-polarised): from 4.5 min to 9.8 min (both of those: 54 k-points, 2 steps) on 16 vCPUs (Intel Xeon), summing to 19 min.", "r²SCAN+U single point with band energies, 3 runs (20 atoms, spin-polarised): from 61 s (12 k-points, bands at 18 k-points) to 1.8 min (54 k-points, bands at 56 k-points) on 16 vCPUs (Intel Xeon), summing to 4.5 min.", "r²SCAN+U+SOC single point with band energies (20 atoms, 12 k-points, bands at 18 k-points): 7.7 min on 16 vCPUs (Intel Xeon).", "r²SCAN+U+SOC single point with band energies (20 atoms, 12 k-points, with a search for the band edges over many further k-points): 27 min on 32 vCPUs (Intel Xeon).", "Together these used 26 vCPU-hours."]}}